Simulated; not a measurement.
{"formula": "NaGaSiO4", "space_group": "P6_3", "property": "Raman spectrum", "method": {"name": "harmonic modes at Γ, from force constants, Born charges and Raman tensors by perturbation theory in r²SCAN, with Placzek's formula for a powder's areas at 532 nm and 300 K, off resonance", "program": "The DFT code, with our own scripts for the modes, their symmetries and their areas", "known_error": "In our tests on 40 insulators, half of 110 measured Raman lines were met within 1.4%, and nine in ten within 7%; the line of largest area was the one that is measured strongest in 8 of 10 crystals (whose spectra we took from memory), and no efficiency was set against a measured one."}, "notes": ["Strongest means of largest area. Widths aren't calculated, and a narrow line may stand taller.", "Only a few kinds of bond are examined in naming a mode's motion, so it may also stretch others.", "Stability away from Γ wasn't calculated.", "The remaining notes are on the crystal's structure and ground state.", "The gap in r²SCAN is typically 20 to 30% too narrow, by our tests."], "values": {"lines_allowed_by_symmetry": 61, "strongest_line_cm-1": 464, "strongest_line_percent_of_area": 56, "strongest_line_efficiency_1e-9_per_cm_per_sr": 70, "total_efficiency_1e-9_per_cm_per_sr": 130, "lines": [{"frequency_cm-1": 57, "symmetry": "E2", "area_percent_of_strongest": 2, "kinetic_energy_and_motion": "O 47%, Ga 28%"}, {"frequency_cm-1": 93, "symmetry": "E1", "area_percent_of_strongest": 2, "kinetic_energy_and_motion": "O 75%, Ga 18%; turns SiO₄ groups"}, {"frequency_cm-1": 107, "symmetry": "E1", "area_percent_of_strongest": "<1", "kinetic_energy_and_motion": "O 49%, Ga 23%"}, {"frequency_cm-1": 111, "symmetry": "E2", "area_percent_of_strongest": 1, "kinetic_energy_and_motion": "Ga 46%, O 43%"}, {"frequency_cm-1": 113, "symmetry": "A", "area_percent_of_strongest": 3, "kinetic_energy_and_motion": "Na 53%, Ga 28%, O 15%"}, {"frequency_cm-1": 119, "symmetry": "E2", "area_percent_of_strongest": "<1", "kinetic_energy_and_motion": "Na 50%, Ga 30%, O 17%"}, {"frequency_cm-1": 120, "symmetry": "E1", "area_percent_of_strongest": 2, "kinetic_energy_and_motion": "Na 56%, O 21%, Ga 18%"}, {"frequency_cm-1": 135, "symmetry": "E2", "area_percent_of_strongest": 1, "kinetic_energy_and_motion": "Na 60%, O 26%"}, {"frequency_cm-1": 135, "symmetry": "A", "area_percent_of_strongest": 5, "kinetic_energy_and_motion": "Na 76%"}, {"frequency_cm-1": 139, "symmetry": "A", "area_percent_of_strongest": 3, "kinetic_energy_and_motion": "Na 49%, Ga 30%, O 15%"}, {"frequency_cm-1": 146, "symmetry": "E1", "area_percent_of_strongest": "<1", "kinetic_energy_and_motion": "Na 71%, O 20%"}, {"frequency_cm-1": 155, "symmetry": "A", "area_percent_of_strongest": 1, "kinetic_energy_and_motion": "Ga 36%, O 35%, Na 26%"}, {"frequency_cm-1": 157, "symmetry": "E2", "area_percent_of_strongest": 1, "kinetic_energy_and_motion": "Na 56%, O 26%"}, {"frequency_cm-1": 163, "symmetry": "A", "area_percent_of_strongest": "<1", "kinetic_energy_and_motion": "Na 69%"}, {"frequency_cm-1": 168, "symmetry": "E1", "area_percent_of_strongest": "<1", "kinetic_energy_and_motion": "O 41%, Ga 28%, Na 25%"}, {"frequency_cm-1": 183, "symmetry": "E2", "area_percent_of_strongest": "<1", "kinetic_energy_and_motion": "O 45%, Na 33%, Ga 16%"}, {"frequency_cm-1": 192, "symmetry": "A", "area_percent_of_strongest": 5, "kinetic_energy_and_motion": "O 70%"}, {"frequency_cm-1": 196, "symmetry": "E2", "area_percent_of_strongest": "<1", "kinetic_energy_and_motion": "O 56%, Ga 26%"}, {"frequency_cm-1": 196, "symmetry": "E1", "area_percent_of_strongest": "<1", "kinetic_energy_and_motion": "Na 37%, O 34%, Ga 26%"}, {"frequency_cm-1": 215, "symmetry": "A", "area_percent_of_strongest": "<1", "kinetic_energy_and_motion": "O 77%, Ga 15%; turns SiO₄ groups"}, {"frequency_cm-1": 230, "symmetry": "E2", "area_percent_of_strongest": "<1", "kinetic_energy_and_motion": "O 56%, Ga 18%"}, {"frequency_cm-1": 230, "symmetry": "E1", "area_percent_of_strongest": "<1", "kinetic_energy_and_motion": "Na 41%, O 32%, Ga 19%"}, {"frequency_cm-1": 272, "symmetry": "E2", "area_percent_of_strongest": "<1", "kinetic_energy_and_motion": "O 59%, Na 21%"}, {"frequency_cm-1": 274, "symmetry": "A", "area_percent_of_strongest": 5, "kinetic_energy_and_motion": "O 78%"}, {"frequency_cm-1": 276, "symmetry": "E1", "area_percent_of_strongest": "<1", "kinetic_energy_and_motion": "O 75%"}, {"frequency_cm-1": 286, "symmetry": "E2", "area_percent_of_strongest": "<1", "kinetic_energy_and_motion": "O 56%, Na 25%, Ga 15%"}, {"frequency_cm-1": 297, "symmetry": "A", "area_percent_of_strongest": "<1", "kinetic_energy_and_motion": "O 63%, Ga 34%"}, {"frequency_cm-1": 306, "symmetry": "E1", "area_percent_of_strongest": "<1", "kinetic_energy_and_motion": "O 48%, Na 26%, Ga 17%"}, {"frequency_cm-1": 324, "symmetry": "E2", "area_percent_of_strongest": "<1", "kinetic_energy_and_motion": "O 50%, Ga 25%, Si 16%"}, {"frequency_cm-1": 329, "symmetry": "A", "area_percent_of_strongest": 7, "kinetic_energy_and_motion": "O 54%, Ga 22%, Si 22%"}, {"frequency_cm-1": 335, "symmetry": "E1", "area_percent_of_strongest": 1, "kinetic_energy_and_motion": "O 42%, Ga 38%, Si 19%"}, {"frequency_cm-1": 393, "symmetry": "A", "area_percent_of_strongest": 8, "kinetic_energy_and_motion": "O 70%, Si 23%; bends SiO₄ groups"}, {"frequency_cm-1": 395, "symmetry": "E2", "area_percent_of_strongest": "<1", "kinetic_energy_and_motion": "O 74%, Si 19%; bends SiO₄ groups"}, {"frequency_cm-1": 412, "symmetry": "E1", "area_percent_of_strongest": "<1", "kinetic_energy_and_motion": "O 83%; bends SiO₄ groups"}, {"frequency_cm-1": 435, "symmetry": "E1", "area_percent_of_strongest": 1, "kinetic_energy_and_motion": "O 83%; bends SiO₄ groups"}, {"frequency_cm-1": 441, "symmetry": "E2", "area_percent_of_strongest": "<1", "kinetic_energy_and_motion": "O 85%; bends SiO₄ groups"}, {"frequency_cm-1": 447, "symmetry": "A", "area_percent_of_strongest": 5, "kinetic_energy_and_motion": "O 85%; bends SiO₄ groups"}, {"frequency_cm-1": 464, "symmetry": "A", "area_percent_of_strongest": 100, "kinetic_energy_and_motion": "O 96%; turns SiO₄ groups"}, {"frequency_cm-1": 475, "symmetry": "E2", "area_percent_of_strongest": "<1", "kinetic_energy_and_motion": "O 77%, Ga 21%"}, {"frequency_cm-1": 477, "symmetry": "E1", "area_percent_of_strongest": "<1", "kinetic_energy_and_motion": "O 78%, Ga 20%; turns SiO₄ groups"}, {"frequency_cm-1": 551, "symmetry": "E1", "area_percent_of_strongest": "<1", "kinetic_energy_and_motion": "O 56%, Si 37%; bends SiO₄ groups"}, {"frequency_cm-1": 575, "symmetry": "E2", "area_percent_of_strongest": 2, "kinetic_energy_and_motion": "O 51%, Si 32%, Ga 17%; bends SiO₄ groups"}, {"frequency_cm-1": 577, "symmetry": "A", "area_percent_of_strongest": 2, "kinetic_energy_and_motion": "O 54%, Si 30%, Ga 16%; bends SiO₄ groups"}, {"frequency_cm-1": 614, "symmetry": "E2", "area_percent_of_strongest": "<1", "kinetic_energy_and_motion": "O 73%, Si 24%; bends SiO₄ groups"}, {"frequency_cm-1": 622, "symmetry": "E1", "area_percent_of_strongest": "<1", "kinetic_energy_and_motion": "O 71%, Si 21%; bends SiO₄ groups"}, {"frequency_cm-1": 633, "symmetry": "E1", "area_percent_of_strongest": "<1", "kinetic_energy_and_motion": "O 68%, Si 23%; bends SiO₄ groups"}, {"frequency_cm-1": 636, "symmetry": "E2", "area_percent_of_strongest": 1, "kinetic_energy_and_motion": "O 69%, Si 20%; bends SiO₄ groups"}, {"frequency_cm-1": 644, "symmetry": "A", "area_percent_of_strongest": "<1", "kinetic_energy_and_motion": "O 74%; bends SiO₄ groups"}, {"frequency_cm-1": 652, "symmetry": "A", "area_percent_of_strongest": "<1", "kinetic_energy_and_motion": "O 69%, Si 19%; bends SiO₄ groups"}, {"frequency_cm-1": 905, "symmetry": "A", "area_percent_of_strongest": 2, "kinetic_energy_and_motion": "O 83%, Si 17%; stretches Si–O"}, {"frequency_cm-1": 909, "symmetry": "E2", "area_percent_of_strongest": "<1", "kinetic_energy_and_motion": "O 84%; stretches Si–O"}, {"frequency_cm-1": 912, "symmetry": "E1", "area_percent_of_strongest": "<1", "kinetic_energy_and_motion": "O 82%, Si 16%; stretches Si–O"}, {"frequency_cm-1": 924, "symmetry": "E1", "area_percent_of_strongest": 1, "kinetic_energy_and_motion": "O 65%, Si 35%; stretches Si–O antisymmetrically"}, {"frequency_cm-1": 929, "symmetry": "E2", "area_percent_of_strongest": 1, "kinetic_energy_and_motion": "O 67%, Si 33%; stretches Si–O antisymmetrically"}, {"frequency_cm-1": 931, "symmetry": "A", "area_percent_of_strongest": "<1", "kinetic_energy_and_motion": "O 68%, Si 31%; stretches Si–O antisymmetrically"}, {"frequency_cm-1": 939, "symmetry": "E2", "area_percent_of_strongest": "<1", "kinetic_energy_and_motion": "O 73%, Si 25%; stretches Si–O antisymmetrically"}, {"frequency_cm-1": 944, "symmetry": "A", "area_percent_of_strongest": "<1", "kinetic_energy_and_motion": "O 63%, Si 37%; stretches Si–O antisymmetrically"}, {"frequency_cm-1": 946, "symmetry": "E1", "area_percent_of_strongest": "<1", "kinetic_energy_and_motion": "O 78%, Si 20%; stretches Si–O"}, {"frequency_cm-1": 950, "symmetry": "A", "area_percent_of_strongest": 1, "kinetic_energy_and_motion": "O 74%, Si 26%; stretches Si–O antisymmetrically"}, {"frequency_cm-1": 1019, "symmetry": "E1", "area_percent_of_strongest": "<1", "kinetic_energy_and_motion": "O 66%, Si 34%; stretches Si–O antisymmetrically"}, {"frequency_cm-1": 1022, "symmetry": "E2", "area_percent_of_strongest": "<1", "kinetic_energy_and_motion": "O 67%, Si 33%; stretches Si–O antisymmetrically"}], "optical_modes_by_where_symmetry_allows_them": {"Raman": "21E2", "Raman and infrared": "20A + 20E1", "neither Raman nor infrared": "21B"}, "mean_electronic_permittivity": 2.57}, "structure": {"cell": {"a": 8.723, "c": 8.241}, "sites": [["Na", "2a", 0, 0, 0], ["Na", "2b", "1/3", "2/3", 0.0095], ["Na", "2b", "1/3", "2/3", 0.5866], ["Ga", "6c", 0.0288, 0.343, 0.3234], ["Si", "6c", 0.0257, 0.342, 0.7085], ["O", "6c", 0.0881, 0.5345, 0.7914], ["O", "6c", 0.1048, 0.2376, 0.8111], ["O", "6c", 0.1171, 0.3811, 0.5296], ["O", "6c", 0.1885, 0.7785, 0.1921]], "relaxed_in": "r²SCAN", "starting_structure": "a calculated one from the Materials Project"}, "ground_state": {"method": "r²SCAN", "program": "dft", "energy_above_hull_meV_per_atom": 0, "magnetic_order": "none"}, "notes_on_the_results": {"notes": ["In the vibration at 464 cm⁻¹, with the largest move of an atom taken as 0.1 Å, the first-order changes of length include +0.02 Å for Si–O (1.63 Å long), +0.02 to +0.07 Å for Ga–O (1.83 to 1.84 Å long) and −0.09 to −0.03 Å for Na–O (2.30 to 2.58 Å long, and changing most at 2.38).", "For the three strongest lines, the sites with at least 15% of the kinetic energy are: O2 (40%), O4 (28%) and O3 (18%) in the A line at 464 cm⁻¹; O3 (28%), Si (23%) and O2 (17%) in the A line at 393 cm⁻¹; Ga (22%), Si (22%), O1 (17%) and O4 (16%) in the A line at 329 cm⁻¹. An element's sites are numbered in the structure's order.", "Polar modes are given at their transverse frequencies, with only the Raman area that is scattered within about 15 cm⁻¹ of those. Their longitudinal and oblique waves scatter at other frequencies, up to 1038 cm⁻¹, and are left out of the lines, the total and the shares."]}, "run_times": {"this_property": ["r²SCAN DFPT Γ-point phonons, permittivity and Born charges with their ground state (42 atoms, 3×3×3 k-mesh, further k-points of its own for the field's response): 2.0 min on 16 vCPUs (AMD EPYC).", "r²SCAN DFPT Raman tensors and χ⁽²⁾ with their ground state (42 atoms, 2×2×2 k-mesh, 3×3×3 k-mesh for the density and further k-points of its own for the field's response): 3.4 min on 16 vCPUs (Intel Xeon).", "Together these used 86 vCPU-minutes."]}}